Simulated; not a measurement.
{"formula": "SiC", "space_group": "F-43m", "property": "relaxed structure and ground state", "method": {"name": "revPBE+D3", "program": "dft", "in_general": "The crystal is relaxed with density functional theory in a plane-wave PAW code, using revPBE+D3, with spin. That is revPBE, a GGA functional, with the D3(BJ) correction for dispersion forces. DFT starts from a learned potential's guess (PET-MAD or PET-OMat) where that lies near the starting structure, and from the starting structure too where the guess goes far. A few collinear magnetic orders are tried wherever a moment survives, and the relaxation keeps the starting symmetry unless such an order lowers it. All this is at 0 K, for perfectly ordered crystals, without zero-point energy, spin–orbit coupling or a Hubbard U."}, "structure": {"cell": {"a": 4.333}, "sites": [["Si", "4a", 0, 0, 0], ["C", "4c", 0.25, 0.25, 0.25]], "relaxed_in": "revPBE+D3", "starting_structure": "a measured one from the Crystallography Open Database", "before_relaxation": {"space_group": "F-43m", "cell": {"a": 4.358}, "sites": [["Si", "4a", 0, 0, 0], ["C", "4c", 0.25, 0.25, 0.25]]}}, "values": {"volume_Å3_per_atom": 10.17, "density_g_per_cm3": 3.27, "formation_energy_eV_per_atom": -0.323, "band_gap_eV": 1.35, "least_direct_gap_eV": 4.57, "magnetic_order": "none"}, "measured": ["Measured at an unlisted temperature: a = 4.358 Å (Burdick and Owen, Journal of the American Chemical Society, 1918; COD 1011031). Cells that old were often given in kX units, and so may be 0.2% too short. The relaxed volume is 1.7% smaller."], "notes_on_the_results": {"notes": ["Relaxed SiC: space group F-43m, 2 atoms in the primitive cell, 10.17 Å³ per atom, 3.27 g/cm³", "Neighbours: Si has 4 C at 1.88 Å [SiC₄ tetrahedron]. C has 4 Si at 1.88 Å. The shortest Si–Si distance is 3.06 Å.", "Formation energy: −0.323 eV per atom, from Si (space group Fd-3m) and graphite (space group P6_3/mmc).", "Magnetism: no moments survive from a start with parallel spins.", "Band gap (revPBE+D3): 1.35 eV, indirect, from Γ to X. The least direct gap is 4.57 eV, at X."]}, "run_times": {"this_calculation": ["revPBE+D3 single point, 2 runs (2 atoms): 1 s (432 k-points, spin-polarised) and 1 s (12×12×12 k-mesh) on 4 vCPUs (Intel Xeon).", "revPBE+D3 relaxation (2 atoms, 432 k-points, 5 steps): 2 s on 4 vCPUs (Intel Xeon).", "revPBE+D3 single point with band energies, 4 runs (2 atoms, 432 k-points): from 1 s (bands at 108 k-points) to 2 s (bands at 13 k-points) on 4 vCPUs (Intel Xeon), summing to 5 s.", "s-dftd3, D3 dispersion energies at several volumes (2 atoms): 1 s on 4 vCPUs (AMD EPYC).", "Together these used 40 vCPU-seconds."]}}